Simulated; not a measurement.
{"title": "A matched pair for the selective deposition of Ru: Ru(PhEt)(Et-chd), with hexyne as the inhibitor, on TiN(100) and on SiO₂", "precursor": "Ru(PhEt)(Et-chd) [(1-ethyl-1,4-cyclohexadiene)(ethylbenzene)ruthenium]", "inhibitor": "hexyne [3-hexyne]", "co-reactant": "H₂ [hydrogen]", "series": ["Selective deposition: each precursor, after hexyne [3-hexyne], on two surfaces. The first is bare TiN(100), and the second is amorphous SiO₂ with 4.1 OH per nm²", "Selective deposition: Ru(PhEt)(Et-chd) [(1-ethyl-1,4-cyclohexadiene)(ethylbenzene)ruthenium], after each inhibitor, on two surfaces. The first is bare TiN(100), and the second is amorphous SiO₂ with 4.1 OH per nm²"], "method": "Plane-wave PAW DFT, on periodic slabs. Learned potentials quenched any glass and proposed the poses and paths, and r²SCAN+rVV10 refined the lowest, so it gives the structures, bond lengths and charges. The other functionals' energies are single points on those structures, with hybrids only where the slab has a gap. A lower pose or path may exist, and only a few sorts of first reaction were searched. On a layer those were up to three sorts at what is left of the surface, and one attack on the inhibitor.", "known_errors": "Such calculations failed our test of whether they predict a measured selectivity. A kinetic rule, which we fixed beforehand, turned their energies into a call of growth on one surface, on the other, or with no selectivity. It was right for 22 of 50 published cases (44%), where always saying “no selectivity” is right for 25. Of the 25 selective cases it got 6 and had 3 backwards, and it called 9 of the other 25 selective. Where all the functionals agreed it was right for 19 of 38. On 24 further cases it got 11, as does that same guess. This tests the slabs, the energies and that rule together, and says nothing of any one energy's accuracy. The simpler comparisons of rates that are given here weren't tested themselves, and neither they nor the methods' agreement should be read as a forecast of whether or where a film grows. Each surface is one small, ideal patch, which is taken to stay as it is. A rate is that of the most reactive site that was found, however scarce, so a face with few such sites can seem as reactive as one with many. Steps, grain boundaries, dirt, later reactions, the precursor's decomposition in the gas and the growth of nuclei are left out, so a ratio of first steps' rates isn't a film's selectivity. This method's transition states missed our check against measurements: r²SCAN+rVV10 put 18 of 19, mostly of small molecules on silicon and metals, lower against the gas than experiments do, and was off by 0.38 eV on average (76% of their mean size, or 3.7 decades in a rate at 250 °C), and rev-vdW-DF2 by 0.30 eV (59%). A second check judged r²SCAN+rVV10's mean errors by pass marks that we fixed beforehand. Its measurements are mostly of small molecules, and its desorptions mostly of weakly bound ones, near 200 K. The 55 free-energy barriers to desorption from metals were 22% off, mostly too high, which passes, but is no better than guessing one value for all (rev-vdW-DF2 was 30% off, mostly too low, and misses). Without Au and Ag r²SCAN+rVV10's error is 32%, which would miss. The 31 on bare oxides and graphite were 18% off, which passes (rev-vdW-DF2 was 29% off, and misses). The 20 prefactors of desorption were 1.5 decades off, mostly too high, which only just passes, but is no better than guessing one value for all. The 16 free-energy barriers to a first reaction on metals were 26% off, mostly too low, which misses (rev-vdW-DF2 was 26% off, mostly too low, and misses). The 14 free-energy barriers to a layer's decomposition on metals were 51% off, mostly too high, which misses, and is no better than guessing one value for all (rev-vdW-DF2 was 50% off, and misses). The worst was four times too high, in a perfect layer that left its fragments no free site, and 3 more layers gave no value. The 10 chances that a precursor reacts at a collision were 4.2 decades off, too high in 8, which misses, and is no better than guessing one value for all (rev-vdW-DF2 was 4.0 decades off, too high in 8, and misses). About half of those references are our estimates from the dose that saturates a face, whereas the calculation is for its best site. The 12 chances that H₂ or CH₄ reacts at a collision with a metal were 1.6 decades off, too high in 12, which passes (rev-vdW-DF2 was 1.0 decades off, too high in 10, and passes). The 43 full layers' densities were 27% off, which misses. On metals the outcome was right for 42 of 43 molecules that react on heating, and 18 of 27 that leave whole, which misses. Another 5 of its slowest cases hadn't ended. No rate was checked for a precursor of Mo, Ru or Hf, on a native oxide, or for any precursor on a layer. The SiO₂ slab isn't in its lowest form. The values here count from the slab as it was prepared, unless they say otherwise.", "definitions": "Energies are electronic ones, in eV, with no zero-point term. A binding energy, a top and a reaction energy count from the surface and the molecule apart, and are negative where they lie lower. A reaction's top is its highest saddle, or what stands in for one, and its products may lie higher still. Its barrier is that top above the whole molecule's bound state, as it's given. No barrier was searched between that state and the gas or a path's start, so the desorption barrier is taken as the binding's size. A reaction's values are those of the site where its path was followed, and its product may lie lower at another. A table of the fastest reaction's rates takes each method's own fastest at each temperature. But on a layer each reaction's way in from the gas was followed too, and gives the top where it's the harder step. A layer's loss counts from the intact layer, with any co-reactant apart. It's that of one of the better-held molecules, so a weaker one may go sooner, and the last ones later. A method that has no value for it is given r²SCAN+rVV10's in the fates. Those and the uptakes are a freshly dosed layer's, before any co-reactant. A star marks what is bound to the surface, and ·H a molecule or ligand that has taken up a hydrogen.", "rates": {"about": "Rates are by transition-state theory, from each named method's energies on r²SCAN+rVV10's structures, with a value for each temperature. The spread is the range of the methods' logarithms. rev-vdW-DF2 and optB88-vdW are close kin, so their agreement shows little. Gases are ideal, with their translation, rigid rotation, symmetry number and spin. Calculated vibrations are r²SCAN+rVV10's harmonic ones, of the whole molecule and of the surface's light atoms that it engages. A small imaginary one counts as real, and any under 50 cm⁻¹ is raised to that. Estimated vibrations come from a rule of ours, which turns a gas's rigid motions into soft vibrations and is fitted to calculated ones, so their prefactors are only typical ones. On 919 calculated states, most of them outside that fit, it misses the free energy's thermal part by 12% on average (about 13-fold in a rate at 280 °C), and by far more with bulky ligands, so it's shifted to match a like calculated state where there is one. For a bulky precursor that is bonded or reacting on an insulator's layer, that shift instead comes from fits of ours to how tightly its structure is held, made on about 4,000 calculated states. With each face left out in turn, they miss those states' thermal part by 5% on average (about threefold in a rate at 250 °C). They're less sure in the most crowded states, and at a top that is no saddle. On a conductor's layer the same fits are used, and are less sure, since they were made on insulators. They're corrected there by half of their mean miss on the clean face, for that precursor or else for others. Every site is taken to cover 0.2 nm², to match the calculated one, to ignore its neighbours and to trap each molecule that strikes it while it's empty. Desorption follows from that by detailed balance. “At once” marks a constant over kT/h, about 10¹³ s⁻¹, where this theory fails and no spread is given. A reaction's rate is how fast an unreacted site is converted for good, if that were its only reaction. A product can fall back until its by-product leaves, or until a further step uses it up, which is assumed to take a second. Only the time that a site spends unreacted is counted, so a rate can exceed that step's. A layer's group that leaves as a molecule counts as lost only once it's in the gas. An H atom that splits off an arriving molecule on a metal is assumed not to return. The rate includes the wait for a molecule, so it can't exceed the collisions, and methods that all reach that limit may still differ on the barrier. Tunnelling, other conformers and a weakly bound molecule's free gliding are left out, so the spread isn't the whole error. These are single steps on an ideal face, and not rates of growth.", "celsius": [150, 250, 350], "pressures_Pa": {"precursor": 10, "inhibitor": 100, "co-reactant": 100}}, "surfaces": {"TiN(100)": {"is": "bare TiN(100)", "work_function_eV": {"r²SCAN+rVV10": 2.79}}, "SiO₂": {"is": "amorphous SiO₂ with 4.1 OH per nm²", "note": "This is one patch of 1.5 nm² of one glass, whose sites differ from each other and from other patches'. It has strained small rings, and hollows about 5 Å deep.", "its_form_here": "These are the values of another form of the surface, 0.02 eV below the prepared one in r²SCAN+rVV10, to which it relaxed once a molecule was taken off.", "slab's_band_edges_from_the_vacuum_eV": {"r²SCAN+rVV10": {"highest_filled": -7.92, "lowest_empty": -1.73}, "HSE06-D3(BJ)": {"highest_filled": -8.86, "lowest_empty": -1.54}}}}, "precursor_on_the_clean_surfaces": {"TiN(100)": {"cell": "1.16 nm², 104 atoms before the gas, 3×3 k-points and 510 eV", "doubts": ["Some of these results are doubtful; see the notes after them."], "whole_molecule": {"shortest_distances_Å": {"its H to the face's Ti": 2.38}, "its_most_stretched_bond": "Ru–C, by 4%", "bader_charge_of_the_bound_molecule_e": -0.11, "binding_energy_eV": {"r²SCAN+rVV10": -1.24, "rev-vdW-DF2": -1.01, "optB88-vdW": -1.31, "spread": "0.30 eV (24%)"}, "vibrations": "calculated", "desorption": {"log10_prefactor_per_second_at_250_C": 18.2, "log10_rate_constant_per_second": {"r²SCAN+rVV10": [4.2, 6.9, 8.7], "rev-vdW-DF2": [7.0, 9.2, 10.6], "optB88-vdW": [3.4, 6.2, 8.1], "spread": [3.6, 3.0, 2.5]}}}, "fastest_reaction_by_r²SCAN+rVV10_at_250_C": {"equation": "Ru(PhEt)(Et-chd) → Ru(PhEt)* + Et-chd*", "doubts": ["Some of these results are doubtful; see the notes after them."], "sort": "scission of its Ru–Et-chd bond", "lengths_at_its_top_Å": {"Ru–C, parting": 2.12}, "bader_charge_of_the_gas's_atoms_at_its_end_e": -0.46, "reaction_energy_eV": {"r²SCAN+rVV10": -2.43, "rev-vdW-DF2": -2.07, "optB88-vdW": -2.49, "spread": "0.42 eV (17%)"}, "vibrations": "calculated", "log10_prefactor_per_second_at_250_C": 13.0, "notes_on_the_results": {"doubts": ["Another proposed path, which might be lower, came to nothing in DFT.", "Its saddle is very loose, or another motion's.", "On its path the molecule comes near its periodic image, so the values include that contact.", "Its reaction energy is that of a lower form of the product, to which no way was calculated."]}}, "other_reactions": [{"equation": "Ru(PhEt)(Et-chd) → Ru(Et-chd)* + PhEt*", "notes_on_the_results": {"doubts": ["No path was found."]}}], "notes_on_the_results": {"doubts": ["The bound molecule comes within 2.4 Å of its periodic image, so its energy includes that contact.", "The lowest pose, at -1.90 eV in r²SCAN+rVV10, has one of the molecule's own bonds open. It isn't taken as the bound molecule, as a reaction's path opens such a bond on its way. That can be easy, and a molecule that settles in that pose is held more firmly, and may face higher barriers, than is given.", "No result was reached for scission of its Ru–PhEt bond, which might be fast."]}}}, "inhibitor_on_the_clean_surfaces": {"TiN(100)": {"cell": "1.16 nm², 104 atoms before the gas, 3×3 k-points and 510 eV", "whole_molecule": {"shortest_distances_Å": {"its C to the face's Ti": 2.04}, "its_most_stretched_bond": "C–C, by 9%", "bader_charge_of_the_bound_molecule_e": -0.81, "binding_energy_eV": {"r²SCAN+rVV10": -1.14, "rev-vdW-DF2": -0.75, "optB88-vdW": -0.95, "spread": "0.39 eV (34%)"}, "vibrations": "calculated", "desorption": {"log10_prefactor_per_second_at_250_C": 17.9, "log10_rate_constant_per_second": {"r²SCAN+rVV10": [4.8, 7.4, 9.0], "rev-vdW-DF2": [9.4, 11.1, 12.2], "optB88-vdW": [7.0, 9.1, 10.5], "spread": [4.6, 3.7, 3.2]}}}, "fastest_reaction_by_r²SCAN+rVV10_at_250_C": {"equation": "hexyne → C₆H₉* + H*, by C–H scission, on the face's metal atoms", "doubts": ["Some of these results are doubtful; see the notes after them."], "sort": "scission of one of its C–H bonds on the face's metal atoms", "lengths_at_its_top_Å": {"C–H, parting": 1.64}, "bader_charge_of_the_gas's_atoms_at_its_end_e": -1.1, "reaction_energy_eV": {"r²SCAN+rVV10": -0.83, "rev-vdW-DF2": -0.46, "optB88-vdW": -0.69, "spread": "0.37 eV (45%)"}, "vibrations": "calculated", "log10_prefactor_per_second_at_250_C": 13.6, "notes_on_the_results": {"doubts": ["By r²SCAN+rVV10 at 250 °C its H could return within a second, so its rate holds only if that H is carried off.", "Its reaction energy is that of a lower form of the product, to which no way was calculated."]}}, "other_reactions": [{"equation": "hexyne → C₆H₁₀*, with new covalent bonds", "r²SCAN+rVV10": {"reaction_energy_eV": -0.85}, "notes_on_the_results": {"doubts": ["At 250 °C its product mostly falls back."]}}, {"equation": "hexyne → C₆H₉* + H*, by C–H scission, with the H going to the face's N", "r²SCAN+rVV10": {"reaction_energy_eV": -0.33}, "notes_on_the_results": {"doubts": ["At 250 °C its product mostly falls back."]}}]}}, "inhibitor_layers": {"TiN(100)": {"form": "a layer of C₆H₉ from hexyne, held by C–Ti bonds (hexyne → C₆H₉* + ½ H₂)", "doubts": ["Some of these results are doubtful; see the notes after them."], "molecules_in_the_cell": 5, "molecules_per_nm2": 2.8, "height_Å": 5.1, "bonds_to_the_face": {"C–Ti": {"for_each_molecule": 2.0, "mean_Å": 2.38}}, "share_of_the_face_hidden_from_above": 0.89, "widest_opening_from_above_Å": 1.5, "widest_opening_with_one_missing_Å": 4.6, "energy_of_adding_the_first_eV": {"r²SCAN+rVV10": -0.92, "rev-vdW-DF2": -0.7, "optB88-vdW": -0.86, "spread": "0.22 eV (24%)"}, "notes_on_the_results": {"doubts": ["The program warned of the cell with 1 molecule (density in vacuum).", "The program warned of the cell with 2 molecules (density in vacuum).", "The program warned of the cell with 3 molecules (density in vacuum).", "The program warned of the cell with 4 molecules (density in vacuum).", "The program warned of the cell with 5 molecules (density in vacuum).", "The program warned of the cell with 6 molecules (density in vacuum).", "The program warned of the layer with a hole (density in vacuum)."]}}, "SiO₂": {"form": "a layer of C₆H₁₁ from hexyne, held by C–O bonds, in place of some of the face's H (hexyne + H* → C₆H₁₁*)", "doubts": ["Some of these results are doubtful; see the notes after them."], "molecules_in_the_cell": 5, "molecules_per_nm2": 3.4, "height_Å": 4.4, "bonds_to_the_face": {"C–O": {"for_each_molecule": 1.0, "mean_Å": 1.39}}, "share_of_the_face_hidden_from_above": 0.94, "widest_opening_from_above_Å": 1.2, "widest_opening_with_one_missing_Å": 4.1, "face's_protons_left_in_the_cell": {"O–H": 1}, "energy_of_adding_the_first_eV": {"r²SCAN+rVV10": -1.68, "rev-vdW-DF2": -1.61, "optB88-vdW": -1.79, "HSE06-D3(BJ)": -1.78, "ωB97M-V": -1.64, "spread": "0.18 eV (11%)"}, "notes_on_the_results": {"doubts": ["By r²SCAN+rVV10 this form wouldn't be taken up in 100 s at 100 Pa and then stay for a second, between 100 and 300 °C, so the layer may not form.", "The layer with a hole lies 0.3 eV above the best packing of as many molecules, and one of its face's atoms is 1.6 Å from its place on the clean face. So the hole may be more reactive than a site that was never filled."]}}}, "precursor_on_a_full_layer": {"TiN(100)": {"cell": "1.78 nm², with 235 atoms in the slab and its layer, 2×2 k-points and a cutoff of 510 eV", "not_searched": ["No attack on the inhibitor was searched, since none of the usual sorts suits it and this precursor.", "The clean face's reaction Ru(PhEt)(Et-chd) → Ru(Et-chd)* + PhEt* wasn't searched here."], "whole_molecule": {"shortest_distances_Å": {"its H to an inhibitor's C": 2.47}, "height_of_its_Ru_above_the_undisturbed_layer's_highest_heavy_atom_Å": 2.4, "bader_charge_of_the_bound_molecule_e": 0.0, "binding_energy_eV": {"r²SCAN+rVV10": -0.85, "rev-vdW-DF2": -0.73, "optB88-vdW": -1.07, "spread": "0.34 eV (40%)"}, "vibrations": "estimated", "desorption": {"log10_prefactor_per_second_at_250_C": 19.1, "log10_rate_constant_per_second": {"r²SCAN+rVV10": [10.2, 12.0, 13.1], "rev-vdW-DF2": [11.8, "at once", "at once"], "optB88-vdW": [7.7, 9.9, 11.4], "spread": [4.1, null, null]}}}}, "SiO₂": "It wasn't calculated, since this layer isn't shown to stay at any of these temperatures, by any of the methods."}, "precursor_on_a_layer_with_one_molecule_missing": {"TiN(100)": {"cell": "1.78 nm², with 220 atoms in the slab and its layer, 2×2 k-points and a cutoff of 510 eV", "not_searched": ["No attack on the inhibitor was searched, since none of the usual sorts suits it and this precursor.", "The clean face's reaction Ru(PhEt)(Et-chd) → Ru(Et-chd)* + PhEt* wasn't searched here."], "whole_molecule": {"shortest_distances_Å": {"its H to the face's Ti": 3.06}, "height_of_its_Ru_above_the_undisturbed_layer's_highest_heavy_atom_Å": 0.3, "bader_charge_of_the_bound_molecule_e": -0.01, "binding_energy_eV": {"r²SCAN+rVV10": -1.04, "rev-vdW-DF2": -0.86, "optB88-vdW": -1.22, "spread": "0.36 eV (35%)"}, "vibrations": "estimated", "desorption": {"log10_prefactor_per_second_at_250_C": 19.1, "log10_rate_constant_per_second": {"r²SCAN+rVV10": [8.0, 10.1, 11.5], "rev-vdW-DF2": [10.2, 11.9, 13.0], "optB88-vdW": [5.9, 8.4, 10.1], "spread": [4.3, 3.5, 2.9]}}}}, "SiO₂": "It wasn't calculated, since this layer isn't shown to stay at any of these temperatures, by any of the methods."}, "comparison": {"about": "These are calculated steps on ideal slabs, and no forecast of whether or where a film grows, even where the methods agree. A rule that we built on such steps called 22 of 50 published cases of selective deposition rightly (44%), where always saying “no selectivity” gets 25. What follows comes from the same states as the rates above. The precursor's uptake is how often an empty site gains it for at least a second. Where the bound molecule stays that long, every collision is assumed to count, less any that a calculated saddle before that state turns back. Otherwise it's the collisions times the chance of its likeliest reaction that leaves its central atom there. It has a range where a product can fall back or carry that atom off, or where the whole molecule, if it ignored its neighbours, would fill most sites but leaves within a second, as the further step that uses that state up takes a second or no time. Where r²SCAN+rVV10 has a by-product leave within that second, its calculated exit is the further step, and gives no range. By our own criterion the inhibitor stays where a lone molecule takes the layer's form within 100 s at 100 Pa, and then can't return to the gas within a second. A form that loses an H to a metal, or an acidic one to a bare metallic nitride's N or a metal's adsorbed O (whose hop to the metal is assumed), stays instead unless it's over 0.2 eV uphill in free energy, with that H adsorbed or gone as H₂ at 0.1 Pa, and always where we lack the H's energy. The layer is then taken to be complete, unless heat removes one of its molecules, or takes one over the top of a scission on a metal (other than a β hydrogen's), within a second, which may only thin it, and the precursor then has no rate. Nor has it where a form that wouldn't last crosses such a top, or loses one of two fragments other than H, sooner than it returns to the gas. Otherwise, where no form stays the surface is taken to be clean, though a few molecules may still break there, and where only another form does, whose layer wasn't calculated, the precursor has no rate. A layer is full by our own cut-off on what a further molecule gains, and a missing molecule's site is as it was before the inhibitor came. Further bonds, cross-links and reactions of a molecule's leftover ligands are left out, and only a few sorts of loss were searched. A form that has given off a by-product is assumed not to return, though on a hydroxylated oxide it might, by taking a neighbouring OH's proton.", "the_inhibitor's_fate": {"TiN(100)": {"note": "These leave out its decomposition, which has no calculated rate.", "r²SCAN+rVV10": ["stays unless it decomposes", "stays unless it decomposes", "stays unless it decomposes"], "rev-vdW-DF2": ["reacts too slowly to stay", "reacts too slowly to stay", "stays but may not fill its layer"], "optB88-vdW": ["stays unless it decomposes", "stays unless it decomposes", "stays unless it decomposes"]}, "SiO₂": {"r²SCAN+rVV10": ["reacts too slowly to stay", "reacts too slowly to stay", "reacts too slowly to stay"], "rev-vdW-DF2": ["reacts too slowly to stay", "reacts too slowly to stay", "reacts too slowly to stay"], "optB88-vdW": ["reacts too slowly to stay", "reacts too slowly to stay", "reacts too slowly to stay"], "HSE06-D3(BJ)": ["reacts too slowly to stay", "reacts too slowly to stay", "reacts too slowly to stay"], "ωB97M-V": ["reacts too slowly to stay", "reacts too slowly to stay", "reacts too slowly to stay"]}}, "log10_of_the_precursor's_uptake_on_TiN(100)_over_that_on_SiO₂": {"without the inhibitor": {"r²SCAN+rVV10": ["-7.2 to -2.9", "-6.6 to 0.6", "-5.7 to 1.9"], "rev-vdW-DF2": ["-10.2 to -4.1", "-8.2 to -0.4", "-6.7 to 0.4"], "optB88-vdW": ["-4.9 to 0.9", "-5.7 to -1.1", "-5.6 to 0.3"], "spread": [5.3, 2.5, 1.6]}}, "at_250_C": {"the inhibitor": "By r²SCAN+rVV10, on TiN(100) the inhibitor stays unless it decomposes, and on SiO₂ it reacts too slowly to stay. On TiN(100) the layer's form lasts only if the H that it loses is carried off. On TiN(100) no rate is given for the layer's loss by heat or H₂. By rev-vdW-DF2, on TiN(100) it reacts too slowly to stay.", "without the inhibitor": "By r²SCAN+rVV10, on TiN(100) the precursor is taken up by reacting (Ru(PhEt)(Et-chd) → Ru(PhEt)* + Et-chd*), at about 10^-3 s⁻¹. On TiN(100) that reaction may have an easier way than the one that is given, so the rate may be too low. On TiN(100) a reaction whose path wasn't found could be faster. On SiO₂ the precursor is taken up by reacting (O–H* + Ru(PhEt)(Et-chd) → O–Ru(PhEt)(Et-chd·H)*), at very roughly 10^-3 s⁻¹, or at very roughly 10^4 s⁻¹ if that product, which can fall back, is used up at once. On SiO₂ the top is approximate, so the rate is rough. On SiO₂ part of that reaction's way has no calculated top, so the rate may be too high. On SiO₂ that reaction may have an easier way than the one that is given, so the rate may be too low. Its calculated uptake is left undecided between the two by r²SCAN+rVV10 and rev-vdW-DF2, but at least tenfold faster on SiO₂ by optB88-vdW."}}, "run_times": {"about": "Measured hours of all the calculations that this pair draws on, most of which other records share. A card is a GPU.", "programs": ["dft", "dft", "PET-MAD-S 1.6.0", "simple-dftd3 1.7"], "r²SCAN+rVV10": {"core_hours": 1980.81, "card_hours": 2.01}, "rev-vdW-DF2": {"core_hours": 142.74}, "optB88-vdW": {"core_hours": 133.38}, "HSE06-D3(BJ)": {"core_hours": 0.18, "card_hours": 0.22}, "ωB97M-V": {"core_hours": 0.7, "card_hours": 0.52}, "searches, and other runs": {"core_hours": 659.31, "card_hours": 0.29}}}